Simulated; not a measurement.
{"material": "HfO2 with Ca on 3.12% of the cation sites and compensating vacancies on 1.56% of the O sites, as a (001) film at +2% biaxial strain", "series": ["Fluorite oxides with 1 Ca on cation sites and 1 anion vacancy, in a cell of 32 formula units, as a (001) film at +2% strain: the host changes", "HfO2 with 1 X on cation sites and 1 anion vacancy, in a cell of 32 formula units, as a (001) film at +2% strain: the element X changes", "HfO2 with 1 Ca on cation sites and 1 anion vacancy, in a cell of 32 formula units, as a (001) film: the strain changes", "HfO2 with n Ca on cation sites and n anion vacancies, in a cell of 32 formula units, as a (001) film at +2% strain: the number n changes"], "method": "Plane-wave PAW DFT in our DFT code, with static nuclei, in a neutral periodic cell of 32 formula units, Hf31CaO63. Structures were searched with the learned potential PET-MAD, which also proposed the steps, and relaxed on r²SCAN+rVV10's forces at the k-point (¼, ¼, ¼). Values in r²SCAN, PBEsol and LDA are each relaxed again in that functional, on its own lattice, and HSE06's are single points on the r²SCAN+rVV10 structures. Energies, gaps and charges are taken on four k-points that include Γ, after a search for lower electronic states, which also tries spin in the main method, and in the others if the gap is narrow. A gap is between the last filled and the first empty level there, a defect's included. The smooth cutoff is centred at 570 eV, or 510 eV in HSE06. The film is a bulk cell with no surfaces, whose plane is held at this strain from the same composition's stress-free polar phase (positive is tensile). It can stretch and shear out of that plane. The polar phase's long axis is a, its polar and spacer layers alternate along b, and its polar axis is c. Space groups are those of the pure oxides. Each phase was tested for a plateau by relaxing its atoms further, towards 0.001 eV/Å, and then its cell if they moved, and any fall of over 0.5 meV per formula unit was kept. The cations are in one fixed quasi-random arrangement. Coordinations are Hoppe's effective ones, with their weighted bond lengths. PET-MAD tried each compensating vacancy or guest anion on each site in turn, separately in each stress-free phase. The search for the tetragonal phase leans against forms in which Hf and Zr lose their eighth bond, and of two searches for a sevenfold phase, one that keeps it whole is preferred to one that half collapses. Each rival phase is clamped to the same plane, in the lowest of the orientations that fit it best. The polar phase has the film's named orientation, and is listed again in its own lowest one, which is the fair match for its rivals. Lattices are in the first one's axes. The orientations that are tried follow the pure phase's shape and symmetry, so with dopants or vacancies an untried one can lie lower. The other methods keep the main one's orientations, which needn't be their lowest, as the functionals differ in how far they favour a denser one. A phase that wasn't found may last in an orientation that fits less well. Two cells' levels are lined up by the mean electrostatic potential at their O atoms. There is no vibrational, surface or interface energy.", "known_errors": ["The checks against measurements give mean differences, for r²SCAN+rVV10 unless another method is named. Our marks were set beforehand. A value's is in brackets, and changes between compositions or stresses have to be within 50% of their size, with 80% going the right way.", "The polar phase's lattice constants, against measured ones of HfO2 with Ce, Y or Zr and of ZrO2: 0.6% off on 16 values (mark 1%). This met our marks.", "The HSE06 gap, against a film of Hf0.5Zr0.5O2: 6% too high on 1 value (mark 10%). This met our marks.", "The tetragonal phase's energy over the monoclinic's at 0 K, against the heats of that change in hot HfO2 and ZrO2: 28% too high on 2 values (mark 30%); the change is 98% off. This missed our marks.", "Whether the dopants with which one lab found a high remanent polarisation (Y, La, Sr, Ba, Nd, Sm and Er) favour polar over monoclinic HfO2, at 6.25%, more than those with a low one (Al, Ga, In, Mg, Co and Ni): 42 of 42 pairs go the right way. This met our marks. The order within either group wasn't tested.", "Which way HfO2's phases move with more Y, Sr, Ba, Mg or Ce, against experiment: 5 of 6 go the right way. This met our marks. The wrong one is Mg's.", "Other dopants weren't checked, nor the effects of vacancies or strain.", "VASP's r²SCAN+rVV10 differs by 6% on 23 energies (of 36 meV per formula unit on average).", "In undoped crystals, on 33 energies (of 47 meV per formula unit on average), the differences from the RPA are 6% for r²SCAN+rVV10, 33% for r²SCAN, 13% for PBEsol, 35% for LDA and 50% for HSE06.", "A doped cell's stress-free phases are searched twice, the second time harder. So a lower form may remain.", "Another quasi-random arrangement of the dopants changed 84 energies between phases by 24% on average, and 28 meV per formula unit at most."], "energy_over_the_polar_phase_meV_per_formula_unit": {"monoclinic (P2₁/c)": {"r²SCAN+rVV10": -70.1, "r²SCAN": -87.2, "PBEsol": -85.2, "LDA": -75.5, "HSE06": -87.4, "methods_agree_on_the_sign": "yes"}, "antipolar orthorhombic (Pbca)": {"r²SCAN+rVV10": -30.3, "r²SCAN": -24.8, "PBEsol": -26.7, "LDA": -30.2, "HSE06": -18.6, "methods_agree_on_the_sign": "yes"}, "best-oriented polar": {"r²SCAN+rVV10": -16.1, "r²SCAN": -15.9, "PBEsol": -14.8, "LDA": -14.9, "HSE06": -12.1, "methods_agree_on_the_sign": "yes"}}, "lowest_of_these": {"r²SCAN+rVV10": "monoclinic", "r²SCAN": "monoclinic", "PBEsol": "monoclinic", "LDA": "monoclinic", "HSE06": "monoclinic"}, "changes": {"from": "HfO2 with Ca on 3.12% of the cation sites and compensating vacancies on 1.56% of the O sites, as a (001) film at 0% biaxial strain", "the monoclinic (P2₁/c) phase's energy over that of the polar phase in the film's named orientation, in meV per formula unit": {"r²SCAN+rVV10": -38.0, "r²SCAN": -40.7, "PBEsol": -37.8, "LDA": -38.2, "HSE06": -35.8, "methods_agree_on_the_sign": "yes"}, "the antipolar orthorhombic (Pbca) phase's energy over that of the polar phase in the film's named orientation, in meV per formula unit": {"r²SCAN+rVV10": -13.9, "r²SCAN": -11.6, "PBEsol": -13.1, "LDA": -15.1, "HSE06": -5.6, "methods_agree_on_the_sign": "yes"}, "the best-oriented polar phase's energy over that of the polar phase in the film's named orientation, in meV per formula unit": {"r²SCAN+rVV10": -16.1, "r²SCAN": -15.9, "PBEsol": -14.8, "LDA": -14.9, "HSE06": -12.1, "methods_agree_on_the_sign": "yes"}, "the polar phase's gap, in eV": {"r²SCAN+rVV10": -0.04, "r²SCAN": -0.02, "PBEsol": -0.03, "LDA": -0.05, "HSE06": -0.04, "methods_agree_on_the_sign": "too close to tell"}, "the polar phase's last filled and first empty levels, in eV": {"HSE06": [-0.01, -0.05]}}, "phases": {"polar orthorhombic (Pca2₁)": {"search": "PET-MAD relaxed 17 starts, of which 17 kept this phase, and r²SCAN+rVV10 refined 1.", "r²SCAN+rVV10": {"a_b_c_A": [5.34, 5.122, 5.006], "volume_per_cation_site_A3": 34.23, "by_element": {"Ca": {"coordination": 5.9, "bond_A": 2.317, "bader_charge_e": 1.58}, "Hf": {"coordination": 6.6, "bond_A": 2.14, "bader_charge_e": 2.73}, "O": {"coordination": 3.3, "bond_A": 2.142, "bader_charge_e": -1.37}}, "mean_anion_shifts_from_fluorite_A": {"tetragonal_along_a": 0.366, "polar_along_c": 0.255, "antipolar_along_c": 0.264}, "mean_stress_in_the_plane_GPa": 8.4, "rms_shift_from_the_pure_phase_A": 0.09}, "r²SCAN": {"a_b_c_A": [5.356, 5.134, 5.024], "angles_deg": [90.0, 89.9, 90.0]}, "PBEsol": {"a_b_c_A": [5.337, 5.122, 5.002]}, "LDA": {"a_b_c_A": [5.289, 5.08, 4.952]}, "gap_eV": {"r²SCAN+rVV10": 4.0, "r²SCAN": 4.11, "PBEsol": 3.61, "LDA": 3.54, "HSE06": 5.17}, "lowest_sites_found": [{"what": "anion vacancy", "bonded_sites": ["Ca", "Hf", "Hf"], "nearest_dopant_A": 2.1}]}, "monoclinic (P2₁/c)": {"search": "PET-MAD relaxed 18 starts, of which 18 kept this phase, and r²SCAN+rVV10 refined 2.", "r²SCAN+rVV10": {"a_b_c_A": [5.34, 5.122, 5.127], "angles_deg": [90.1, 99.7, 90.0], "volume_per_cation_site_A3": 34.55, "by_element": {"Ca": {"coordination": 5.9, "bond_A": 2.262, "bader_charge_e": 1.57}, "Hf": {"coordination": 6.6, "bond_A": 2.121, "bader_charge_e": 2.72}, "O": {"coordination": 3.4, "bond_A": 2.126, "bader_charge_e": -1.36}}, "mean_stress_in_the_plane_GPa": -0.3}, "r²SCAN": {"a_b_c_A": [5.356, 5.134, 5.139], "angles_deg": [90.1, 99.7, 90.0]}, "PBEsol": {"a_b_c_A": [5.337, 5.122, 5.127], "angles_deg": [90.0, 99.9, 90.0]}, "LDA": {"a_b_c_A": [5.289, 5.08, 5.084], "angles_deg": [90.0, 100.0, 90.0]}, "gap_eV": {"r²SCAN+rVV10": 4.26, "r²SCAN": 4.35, "PBEsol": 3.83, "LDA": 3.75, "HSE06": 5.41}, "last_filled_and_first_empty_levels'_shifts_from_the_polar_phase_eV": {"HSE06": [0.07, 0.32]}, "lowest_sites_found": [{"what": "anion vacancy", "bonded_sites": ["Ca", "Hf", "Hf"], "nearest_dopant_A": 2.1}]}, "antipolar orthorhombic (Pbca)": {"search": "PET-MAD relaxed 18 starts, of which 18 kept this phase, and r²SCAN+rVV10 refined 1.", "r²SCAN+rVV10": {"a_b_c_A": [5.34, 5.122, 4.928], "angles_deg": [90.0, 89.7, 90.0], "volume_per_cation_site_A3": 33.69, "by_element": {"Ca": {"coordination": 6.0, "bond_A": 2.324, "bader_charge_e": 1.59}, "Hf": {"coordination": 6.7, "bond_A": 2.141, "bader_charge_e": 2.73}, "O": {"coordination": 3.4, "bond_A": 2.141, "bader_charge_e": -1.37}}, "mean_stress_in_the_plane_GPa": 6.5}, "r²SCAN": {"a_b_c_A": [5.356, 5.134, 4.945], "angles_deg": [90.0, 89.7, 90.0]}, "PBEsol": {"a_b_c_A": [5.337, 5.122, 4.927], "angles_deg": [90.0, 89.7, 90.0]}, "LDA": {"a_b_c_A": [5.289, 5.08, 4.881], "angles_deg": [90.0, 89.8, 90.0]}, "gap_eV": {"r²SCAN+rVV10": 4.64, "r²SCAN": 4.71, "PBEsol": 4.13, "LDA": 3.87, "HSE06": 5.79}, "last_filled_and_first_empty_levels'_shifts_from_the_polar_phase_eV": {"HSE06": [-0.08, 0.54]}, "lowest_sites_found": [{"what": "anion vacancy", "bonded_sites": ["Ca", "Hf", "Hf"], "nearest_dopant_A": 2.0}]}, "tetragonal (P4₂/nmc)": {"search": "PET-MAD relaxed 1 start, of which 0 kept this phase, and r²SCAN+rVV10 refined 1.", "not_found": "In r²SCAN+rVV10 it relaxed to a structure nearer to the monoclinic phase. It ended 0.08 Å rms from the pure monoclinic phase, with 0 atoms over 0.7 Å from its sites, and 8% of the way to the tetragonal phase. That end lies at -65.5 meV per formula unit from the polar phase."}, "non-polar orthorhombic (Pbcn)": {"search": "PET-MAD relaxed 2 starts, of which 0 kept this phase, and r²SCAN+rVV10 refined 1.", "not_found": "In r²SCAN+rVV10 it relaxed to a structure nearer to the polar phase. It ended 0.09 Å rms from the pure polar phase, with 0 atoms over 0.7 Å from its sites, and 6% of the way to the antipolar phase. That end lies at -16.1 meV per formula unit from the polar phase."}, "best-oriented polar": {"search": "PET-MAD relaxed 18 starts, of which 18 kept this phase, and r²SCAN+rVV10 refined 2.", "r²SCAN+rVV10": {"a_b_c_A": [5.34, 5.122, 4.966], "angles_deg": [89.9, 89.9, 90.0], "volume_per_cation_site_A3": 33.95, "by_element": {"Ca": {"coordination": 5.9, "bond_A": 2.31, "bader_charge_e": 1.58}, "Hf": {"coordination": 6.6, "bond_A": 2.135, "bader_charge_e": 2.73}, "O": {"coordination": 3.3, "bond_A": 2.137, "bader_charge_e": -1.37}}, "mean_stress_in_the_plane_GPa": 5.8}, "r²SCAN": {"a_b_c_A": [5.356, 5.134, 4.983]}, "PBEsol": {"a_b_c_A": [5.337, 5.122, 4.965], "angles_deg": [89.9, 89.9, 90.0]}, "LDA": {"a_b_c_A": [5.289, 5.08, 4.919], "angles_deg": [89.9, 89.9, 90.0]}, "gap_eV": {"r²SCAN+rVV10": 4.08, "r²SCAN": 4.18, "PBEsol": 3.69, "LDA": 3.64, "HSE06": 5.25}, "last_filled_and_first_empty_levels'_shifts_from_the_polar_phase_eV": {"HSE06": [-0.04, 0.05]}}}, "r²SCAN+rVV10_structure_of_the_polar_phase": {"cell_A": [[10.68, 0.0, 0.0], [0.0, 10.243, 0.0], [0.009, 0.007, 10.012]], "fractional_positions": {"Ca": "0.0127 0.0097 0.0043", "Hf": "0.0167 0.0081 0.4998; 0.9854 0.2408 0.2477; 0.9859 0.2425 0.7521; 0.0179 0.5097 0.0047; 0.0189 0.5025 0.4954; 0.9855 0.7422 0.2521; 0.9903 0.7314 0.7304; 0.2317 0.0085 0.2504; 0.2326 0.0082 0.7526; 0.2635 0.2400 0.9980; 0.2663 0.2403 0.5002; 0.2363 0.5087 0.2492; 0.2346 0.5060 0.7518; 0.2677 0.7460 0.0010; 0.2697 0.7451 0.5004; 0.5162 0.0107 0.9990; 0.5180 0.0097 0.4987; 0.4823 0.2424 0.2495; 0.4844 0.2418 0.7487; 0.5111 0.5041 0.0018; 0.5162 0.5074 0.5020; 0.4837 0.7434 0.2514; 0.4842 0.7440 0.7499; 0.7369 0.0131 0.2452; 0.7366 0.0108 0.7466; 0.7659 0.2443 0.0005; 0.7685 0.2429 0.5003; 0.7338 0.5052 0.2536; 0.7342 0.5087 0.7527; 0.7477 0.7379 0.0097; 0.7647 0.7441 0.5003", "O": "0.1395 0.1493 0.1302; 0.1130 0.1426 0.3760; 0.1375 0.1390 0.6223; 0.1240 0.1568 0.8694; 0.0677 0.4117 0.1797; 0.1846 0.4070 0.4270; 0.0694 0.4084 0.6756; 0.1847 0.4139 0.9315; 0.1386 0.6439 0.1232; 0.1138 0.6406 0.3737; 0.1383 0.6419 0.6220; 0.1049 0.6438 0.8721; 0.0753 0.9030 0.1959; 0.1863 0.9112 0.4362; 0.0646 0.9081 0.6832; 0.1842 0.9007 0.9209; 0.3873 0.1075 0.1228; 0.3642 0.1090 0.3740; 0.3891 0.1093 0.6232; 0.3660 0.1056 0.8739; 0.3197 0.3442 0.1772; 0.4339 0.3422 0.4294; 0.3181 0.3424 0.6784; 0.4324 0.3411 0.9259; 0.3878 0.6083 0.1259; 0.3635 0.6093 0.3750; 0.3886 0.6085 0.6252; 0.3592 0.6108 0.8746; 0.3226 0.8442 0.1776; 0.4347 0.8437 0.4274; 0.3201 0.8427 0.6776; 0.4382 0.8425 0.9282; 0.6335 0.1439 0.1221; 0.6151 0.1419 0.3716; 0.6378 0.1439 0.6221; 0.6121 0.1417 0.8726; 0.5677 0.4069 0.1783; 0.6828 0.4079 0.4293; 0.5696 0.4103 0.6810; 0.6841 0.4143 0.9306; 0.6322 0.6394 0.1309; 0.6117 0.6430 0.3788; 0.6398 0.6434 0.6288; 0.6066 0.6409 0.8791; 0.5759 0.9033 0.1713; 0.6851 0.9078 0.4234; 0.5707 0.9085 0.6755; 0.6958 0.9088 0.9243; 0.8762 0.1195 0.1291; 0.8655 0.1059 0.3760; 0.8890 0.1103 0.6235; 0.8576 0.1193 0.8687; 0.8197 0.3484 0.1769; 0.9326 0.3415 0.4254; 0.8174 0.3454 0.6759; 0.9302 0.3533 0.9233; 0.8836 0.6109 0.1207; 0.8608 0.6099 0.3729; 0.8883 0.6021 0.6204; 0.8598 0.6454 0.8708; 0.8290 0.8508 0.1608; 0.9340 0.8384 0.4315; 0.8237 0.8443 0.6784"}}, "run_times": ["one phase's search with PET-MAD, and its r²SCAN+rVV10 relaxations in our DFT code, 10 runs (95 atoms): 480 to 2,834 s each on 4 vCPUs (AMD EPYC).", "tighter r²SCAN+rVV10 relaxations of the phases in our DFT code, 5 runs (95 atoms): 72 to 154 s each on 8 vCPUs (AMD EPYC, Intel Xeon).", "one phase's r²SCAN+rVV10 relaxations in our DFT code as a clamped film, with starts and steps from PET-MAD, 6 runs (95 atoms): 153 to 372 s each on 8 vCPUs (AMD EPYC, Intel Xeon).", "r²SCAN+rVV10 single points in our DFT code, with a search for lower electronic states and Bader charges (95 atoms): 3,992 s on 8 vCPUs (Intel Xeon).", "the phases, bands and saddle relaxed again in r²SCAN, in our DFT code, with steps from PET-MAD (95 atoms): 3,093 s on 8 vCPUs (AMD EPYC).", "tighter r²SCAN relaxations of the phases in our DFT code (95 atoms): 489 s on 8 vCPUs (Intel Xeon).", "r²SCAN single points in our DFT code, with a search for lower electronic states (95 atoms): 1,452 s on 8 vCPUs (Intel Xeon).", "the phases, bands and saddle relaxed again in PBEsol, in our DFT code, with steps from PET-MAD (95 atoms): 2,595 s on 8 vCPUs (Intel Xeon).", "tighter PBEsol relaxations of the phases in our DFT code (95 atoms): 159 s on 8 vCPUs (Intel Xeon).", "PBEsol single points in our DFT code, with a search for lower electronic states (95 atoms): 224 s on 8 vCPUs (Intel Xeon).", "the phases, bands and saddle relaxed again in LDA, in our DFT code, with steps from PET-MAD (95 atoms): 4,317 s on 8 vCPUs (Intel Xeon).", "tighter LDA relaxations of the phases in our DFT code (95 atoms): 221 s on 8 vCPUs (Intel Xeon).", "LDA single points in our DFT code, with a search for lower electronic states (95 atoms): 174 s on 8 vCPUs (AMD EPYC).", "HSE06 single points in our DFT code, with a search for lower electronic states (95 atoms): 4,906 s on 16 vCPUs (Intel Xeon).", "HSE06 single points in our DFT code, with a search for lower electronic states, 2 runs (95 atoms): 14 to 50 s each on one H100."]}